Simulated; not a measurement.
{"formula": "CaVP2O7", "space_group": "P-1", "property": "altermagnetism and spin splitting", "method": {"name": "r²SCAN+U (U = 1 eV on V)", "program": "dft", "known_error": "Its classing of a given order agreed with a second analysis for all 137 antiferromagnets in our tests, so it is as sure as the calculated order and structure."}, "notes": ["The remaining notes are on the crystal's structure and ground state.", "In our tests on oxides, the gap in r²SCAN with a U missed measured ones by 0.5 eV on average, and was about as often too wide as too narrow.", "r²SCAN+U can choose the wrong magnetic order, or give one to a crystal that really has none."], "values": {"is_altermagnet": false, "largest_spin_moment_within_a_sphere_μB": 2.31}, "structure": {"cell": {"a": 6.493, "b": 6.59, "c": 6.606, "alpha": 66.01, "beta": 87.29, "gamma": 82.97}, "sites": [["Ca", "2i", 0.1284, 0.2363, 0.3105], ["V", "2i", 0.3508, 0.3988, 0.7225], ["P", "2i", 0.1428, 0.7353, 0.2415], ["P", "2i", 0.3725, 0.8631, 0.8215], ["O", "2i", 0.0248, 0.3839, 0.8052], ["O", "2i", 0.0648, 0.8817, 0.3596], ["O", "2i", 0.2317, 0.8999, 0.0155], ["O", "2i", 0.2636, 0.708, 0.757], ["O", "2i", 0.322, 0.5543, 0.3612], ["O", "2i", 0.3733, 0.1003, 0.6468], ["O", "2i", 0.414, 0.2423, 0.0762]], "relaxed_in": "r²SCAN+U (U = 1 eV on V)", "starting_structure": "a calculated one from the Materials Project"}, "ground_state": {"method": "r²SCAN+U", "program": "dft", "energy_above_hull_meV_per_atom": 0, "magnetic_order": "antiferromagnetic"}, "notes_on_the_results": {"notes": ["In the calculated order, spins are opposed in all of the V–V pairs at 3.33 Å. The real crystal's pattern can be another.", "It isn't an altermagnet, since a translation takes one spin's atoms to the other's, which makes the two spins' bands the same at every k-point. None of the orders that were searched is one."]}}